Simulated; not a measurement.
{"series": "Loss of PMe3 from Ti(PMe3)Z4 as a neutral molecule, in the gas", "what_changes": "the ligand Z, which stays", "about": "These values are gathered from the members' own records, and the series may have further members that aren't given here. A pair of members is compared in the methods that have both. The methods disagree on it if two put it in opposite orders, each by more than any stated margin, and it's otherwise too close to tell if one is within that margin. Signs are counted likewise. A percentage is null where the mean size is within the margin. Agreement between methods doesn't show that they're right.", "quantities": [{"quantity": "the reaction's enthalpy at 298 K, in kJ/mol", "methods_and_checks": ["Single points, in Gaussian bases, on PBE0-D3(BJ) structures, with shared vibrational and spin–orbit terms. CCSD(T) is in a triple-zeta basis, with MP2's correction to quadruple zeta. A member may never have been made. The check that follows covers only the members that are marked as within it. On 25 measured binding enthalpies of neutral ligands (mostly CO on transition metals, and amines and ethers on group 13), ωB97M-V is off by a mean of 13 kJ/mol (12%), and misses the marks that were set beforehand."], "members": [{"member": "TiF4(PMe3) (Z = F)", "ωB97M-V": 59.4, "PBE0-D3(BJ)": 67.2, "r²SCAN-D4": 65.5, "ωB97M(2)": 62.2, "CCSD(T)": 65.6}, {"member": "TiCl4(PMe3) (Z = Cl)", "ωB97M-V": 78.1, "PBE0-D3(BJ)": 89.7, "r²SCAN-D4": 79.0, "ωB97M(2)": 79.9, "CCSD(T)": 80.0}, {"member": "Ti(NMe2)4(PMe3) (Z = NMe2, dimethylamido)", "ωB97M-V": 18.5, "PBE0-D3(BJ)": 24.1, "r²SCAN-D4": 17.8, "ωB97M(2)": 22.1}, {"member": "Ti(OMe)4(PMe3) (Z = OMe, methoxo)", "ωB97M-V": 34.1, "PBE0-D3(BJ)": 38.0, "r²SCAN-D4": 36.3, "ωB97M(2)": 37.7, "CCSD(T)": 41.1}], "agreement": {"margin": 4.0, "all methods": {"on_each_member's_sign": {"agree": 4, "disagree": 0}, "on_each_pair's_order": {"agree": 6, "disagree": 0}}, "PBE0-D3(BJ) against ωB97M-V": {"on_each_member's_sign": {"agree": 4, "disagree": 0}, "on_each_pair's_order": {"agree": 6, "disagree": 0}, "mean_difference": 7.23, "mean_absolute_difference_as_percent_of_the_mean_size": 15.2, "mean_absolute_difference_in_changes_between_members_as_percent_of_their_mean_size": 12.4}, "r²SCAN-D4 against ωB97M-V": {"on_each_member's_sign": {"agree": 4, "disagree": 0}, "on_each_pair's_order": {"agree": 6, "disagree": 0}, "mean_difference": 2.13, "mean_absolute_difference_as_percent_of_the_mean_size": 5.2, "mean_absolute_difference_in_changes_between_members_as_percent_of_their_mean_size": 10.6}, "ωB97M(2) against ωB97M-V": {"on_each_member's_sign": {"agree": 4, "disagree": 0}, "on_each_pair's_order": {"agree": 6, "disagree": 0}, "mean_difference": 2.95, "mean_absolute_difference_as_percent_of_the_mean_size": 6.2, "mean_absolute_difference_in_changes_between_members_as_percent_of_their_mean_size": 3.0}, "CCSD(T) against ωB97M-V": {"on_each_member's_sign": {"agree": 3, "disagree": 0}, "on_each_pair's_order": {"agree": 3, "disagree": 0}, "mean_difference": 5.03, "mean_absolute_difference_as_percent_of_the_mean_size": 8.8, "mean_absolute_difference_in_changes_between_members_as_percent_of_their_mean_size": 11.6}}}, {"quantity": "the length of the bond that breaks, in Å", "methods_and_checks": ["Relaxed in PBE0-D3(BJ), in the DFT code. On 33 measured gas-phase bond lengths, PBE0-D3(BJ) is off by a mean of 0.009 Å (0.5%), and passes the marks that were set beforehand."], "members": [{"member": "TiF4(PMe3) (Z = F)", "PBE0-D3(BJ)": 2.698}, {"member": "TiCl4(PMe3) (Z = Cl)", "PBE0-D3(BJ)": 2.609}, {"member": "Ti(NMe2)4(PMe3) (Z = NMe2, dimethylamido)", "PBE0-D3(BJ)": 2.839}, {"member": "Ti(OMe)4(PMe3) (Z = OMe, methoxo)", "PBE0-D3(BJ)": 2.76}]}]}